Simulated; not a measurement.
{"formula": "KBeVTe3", "space_group": "P2_1/m", "property": "effective masses", "method": {"name": "r²SCAN+rVV10 without spin–orbit coupling or phonons, as the bare bands' conductivity masses, averaged over each edge's carriers at 300 K", "program": "The DFT code and BoltzTraP2 26.3.1", "known_error": "We have no test on magnets, whose masses depend strongly on the functional."}, "notes": ["A carrier's mass is the harmonic mean over directions.", "The distance to the next band is the least at one k-point, among the states within 0.1 eV of the edge.", "A density-of-states mass is that of one band with both spins which would hold as many carriers.", "The moments are held in their order, which a real crystal may have lost at 300 K. Another order, even of nearly the same energy, can halve or double a heavy mass.", "Coordinates of k are in the reciprocal axes of the conventional cell.", "The remaining notes are on the crystal's structure and ground state.", "Without a U, the gap in r²SCAN+rVV10 of a compound with moments on an open d shell can be several times too narrow.", "With spin–orbit coupling a gap in r²SCAN+rVV10 is usually too narrow, so it needn't be nearer the real one than the gap without.", "r²SCAN+rVV10 can choose the wrong magnetic order, or give one to a crystal that really has none."], "caution": "Some of these results are doubtful; see the notes after them.", "structure": {"cell": {"a": 9.393, "b": 4.025, "c": 9.726, "beta": 112.5}, "sites": [["K", "2e", 0.1878, 0.25, 0.2334], ["Be", "2e", 0.0784, 0.25, 0.5939], ["V", "2e", 0.6412, 0.25, 0.1238], ["Te", "2e", 0.1422, 0.25, 0.8578], ["Te", "2e", 0.5361, 0.25, 0.8285], ["Te", "2e", 0.7916, 0.25, 0.4565]], "relaxed_in": "r²SCAN+rVV10", "starting_structure": "a calculated one from the Alexandria database"}, "values": {"electron_mass_mₑ": 2.8, "electron_masses_by_direction_mₑ": {"at 8° from [101]": 2.0, "along b": 3.1, "at 10° from [10−1]": 4.1}, "electron_density_of_states_mass_mₑ": 2.0, "effective_density_of_conduction_states_at_300_K_per_cm3": 6.8e+19, "conduction_bottom_at": "zone-boundary point k = (0.5, 0, 0)", "distance_to_the_next_conduction_band_of_its_spin_eV": 0.0, "distance_to_the_conduction_bottom_of_the_other_spin_eV": 0.98, "hole_mass_mₑ": 0.44, "hole_masses_by_direction_mₑ": {"along [101]": 0.17, "along b": 1.0, "at 2° from [10−1]": 16}, "hole_density_of_states_mass_mₑ": 0.72, "effective_density_of_valence_states_at_300_K_per_cm3": 1.5e+19, "valence_top_at": "Γ", "distance_to_the_next_valence_band_of_its_spin_eV": 0.08, "distance_to_the_valence_top_of_the_other_spin_eV": 0.24}, "ground_state": {"method": "r²SCAN+rVV10", "program": "dft", "energy_above_hull_meV_per_atom": 21, "magnetic_order": "ferromagnetic", "kind_of_order_is_decided_in_this_method": false}, "notes_on_the_results": {"notes": ["Spin–orbit coupling, which is left out, takes much of r²SCAN+rVV10's gap, so the real masses may be far from these, and even several times lighter.", "The real crystal may be a metal, without these band edges.", "The remaining notes are on the crystal's structure and ground state.", "The magnetic order is undecided, since the lowest states are too close to rank with confidence.", "The gap depends on the order: in r²SCAN+rVV10 and on the same k-points, another state, with opposed spins and no net moment, has a gap that is 0.06 eV wider."]}, "run_times": {"this_property": ["r²SCAN+rVV10 single point with band energies, 6 runs (12 atoms, 120 k-points, spin-polarised): from 20 s (bands at 257 k-points) to 63 s (bands at 320 k-points) on 16 vCPUs, summing to 3.4 min.", "BoltzTraP2, band interpolation and Boltzmann transport (12 atoms, 7 bands, 809 irreducible k-points): 40 s on 4 vCPUs (AMD EPYC).", "Together these used 57 vCPU-minutes."]}}